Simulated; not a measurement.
{"formula": "FeAs2", "space_group": "Pnnm", "property": "point defect", "of": {"defect": "O on As's site"}, "method": {"name": "HSE06 supercell at one k-point, with the atoms held where r²SCAN left them after a search in PBEsol, and corrected for its size", "program": "VASP 6.6.1, with our DFT code for the band gap and the permittivities, and pydefect 0.10.1 for the correction"}, "notes": ["Charges from +1 to −1 were calculated, in a supercell of 48 atoms whose images lie 9.8 Å apart. There, at one mean-value k-point, away from Γ, VASP relaxed 13 defect structures with PBEsol, and then, with r²SCAN, the best at each charge that the defect held. A relaxation stops, often at its first step in the second functional, once it is predicted to gain under 4 meV more in the first or 8 meV in the second, and that gain is counted. One that runs out of steps may have up to 50 meV left. The size correction (after Kumagai and Oba) uses a static permittivity of 31 to 42 by axis.", "Each charge's spin was chosen at a k-point that splits degenerate levels, and in PBEsol unless another came close there, so a higher one may be the true one. Only the nearest neighbours are listed, so longer bonds may be left out.", "HSE06 may make the gap of a non-magnetic compound of Fe far too wide, as it does pyrite's by over 1 eV, so levels may lie nearer one edge or both than is given."], "caution": "Some of these results are doubtful; see the notes after them.", "structure": {"cell": {"a": 5.25, "b": 5.966, "c": 2.873}, "sites": [["Fe", "2a", 0, 0, 0], ["As", "4g", 0.1787, 0.363, 0]], "relaxed_in": "r²SCAN", "starting_structure": "a measured one from the Crystallography Open Database"}, "values": {"host_band_gap_eV": 1.31}, "ground_state": {"method": "r²SCAN", "program": "our DFT code", "energy_above_hull_meV_per_atom": 0, "magnetic_order": "none"}, "notes_on_the_results": {"notes": ["VASP then ran HSE06 on three of the defect's structures and on the perfect cell, with the atoms held. Those are the states that were stable in r²SCAN or might become so, and the hybrid hasn't tested any other charge. The valence-band top is the perfect cell's highest level, moved by r²SCAN's step from its k-point to the true top, and the gap of 1.3 eV is HSE06's by our DFT code.", "As the Fermi level rises through the gap, the defect's charge seems to go from +1 to 0. (+1/0) isn't settled, and came out 0.44 eV above the valence-band top and 0.87 eV below the conduction-band bottom. No negative state was found to be stable in the gap.", "Counting from the valence-band top, the study from r²SCAN's energies, in the same gap, has (+1/0) at 0.92 eV.", "At a charge of +1, with two unpaired electrons, it has 2 Fe at 1.79 to 1.93 Å and 2 As at 2.85 to 2.96 Å, where As had 3 Fe at 2.36 Å and 3 As at 2.49 to 2.87 Å (of which 1 Fe is now 2.74 Å away and 1 As is now 2.92 Å away), and lies 0.4 Å off the site. At a charge of 0, with three unpaired electrons, it has 2 Fe at 1.92 Å and 3 As at 2.56 to 2.88 Å, where As had 3 Fe at 2.36 Å and 3 As at 2.49 to 2.87 Å (of which 1 Fe is now 2.72 Å away), and lies 0.4 Å off the site.", "At a charge of 0, HSE06 leaves a force of 1.1 eV/Å, net of any in the perfect cell, on an atom, so that state might gain up to some tenths of an eV by relaxing.", "At a charge of +1 and 0 the host's own atoms have taken moments in the hybrid, which the runs without spin lack. That can make it far too stable, so these levels and energies can't be trusted.", "In r²SCAN another spin lay about as low at a charge of 0. The hybrid wasn't run with that spin, so such a charge may be more stable than it seems here.", "The remaining notes are on the crystal's structure and ground state.", "At its size, the gap in r²SCAN is typically 20 to 40% too narrow, by our tests, and can be under half the real one."], "on_the_method": {"known_error": "Twenty donors' levels were 0.13 eV from measured ones on average, but the eight deeper than 0.1 eV were 0.3 off and the worst 1.2."}}, "run_times": {"this_property": ["Our DFT code, r²SCAN single point (6 atoms, 108 k-points): 5 s on 4 vCPUs (AMD EPYC).", "Our DFT code, HSE06 single point with band energies (6 atoms, 250 k-points, bands at 5 k-points): 1.9 min on 16 vCPUs (AMD EPYC).", "Our DFT code, r²SCAN single point with band energies (6 atoms, 250 k-points, bands at 4 k-points): 8 s on 4 vCPUs (AMD EPYC).", "Our DFT code, r²SCAN DFPT Γ-point phonons, permittivity and Born charges with their ground state (6 atoms, 440 k-points, further k-points of its own for the field's response): 33 s on 16 vCPUs (AMD EPYC).", "pydefect, finite-size charge corrections, 14 runs: 2 to 3 s each on 4 vCPUs (AMD EPYC), summing to 31 s.", "Its runs, timed or not, include those on the perfect crystal, and the semilocal search for the defect's structures."]}}